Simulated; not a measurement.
{"formula": "Ni2ZrSn", "space_group": "Fm-3m", "property": "plasma frequency and Fermi velocity", "method": {"name": "r²SCAN", "program": "The DFT code and BoltzTraP2 26.3.1", "known_error": "In our tests on 28 metals, its plasma frequencies missed the measured ones by 13% in the median and were mostly too high, most of all in the magnets Fe and FeSn, at 1.7 and 2.6 times the measured."}, "notes": ["BoltzTraP2 interpolated the bands from 120 irreducible k-points. The sums over the Fermi surface are at 300 K, without spin–orbit coupling. The plasma frequency is Drude's, unscreened. All electrons are taken to have one mean free path λ, which isn't calculated. Correlations that make electrons heavier are left out.", "The remaining notes are on the crystal's structure and ground state.", "A real form can lie above another if it is made at high pressure or temperature. DFT can also misrank two forms, as r²SCAN puts rutile above anatase, and hcp Co above bcc."], "structure": {"cell": {"a": 6.264}, "sites": [["Ni", "8c", 0.25, 0.25, 0.25], ["Zr", "4a", 0, 0, 0], ["Sn", "4b", 0.5, 0.5, 0.5]], "relaxed_in": "r²SCAN", "starting_structure": "a measured one from the Crystallography Open Database"}, "values": {"plasma_frequency_eV": 4.0, "rms_fermi_velocity_1e5_m_per_s": 4.38, "resistivity_times_mean_free_path_1e-16_ohm_m2": 13.8}, "ground_state": {"method": "r²SCAN", "program": "dft", "energy_above_hull_meV_per_atom": 76, "magnetic_order": "none"}, "notes_on_the_results": {"notes": ["The remaining notes are on the crystal's structure and ground state.", "Another structure of this formula, one from Alexandria in space group P6_3/mmc, lies 31 meV per atom below the crystal."]}, "run_times": {"this_property": ["r²SCAN single point with band energies, 3 runs (4 atoms, 9×9×9 k-mesh): from 4 s (bands at 56 k-points) to 8 s (bands at 320 k-points) on 4 vCPUs (AMD EPYC), summing to 17 s.", "BoltzTraP2, band interpolation and Boltzmann transport, 2 runs (4 atoms, 3 bands): 4 s (56 irreducible k-points) and 5 s (120 irreducible k-points) on 4 vCPUs (AMD EPYC).", "Together these used 1.7 vCPU-minutes."]}}